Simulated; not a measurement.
{"material": "amorphous Ge₉Se₉₁", "family": "selector and phase-change alloys", "design": {"base": "Se", "second": "Ge", "second_percent": 9, "third": null, "third_percent": 0, "fourth": null, "fourth_percent": 0}, "nominal_atomic_percent": {"Ge": 9.0, "Se": 91.0}, "method": "One cell of this glass, which learned potentials quenched from the melt and DFT then relaxed. One cell's values scatter about the glass's. The melts were cooled under a load, which was chosen to bring six trial glasses near their measured densities. So fast a quench leaves more disorder than a real glass has, and the composition may really crystallise or unmix. VASP then calculated the cells in r²SCAN+rVV10 at one k-point, without spin. A cell counts as relaxed if no force is over 0.15 eV/Å. A learned potential proposes how the ions follow a strain or a field, and directions in which it slides are pinned. That can leave one cell's modulus a fifth too high. The moduli are Voigt's averages, an upper bound. Neighbours are counted within 0.4 Å of the sum of their covalent radii but not across four-membered rings, and their means are over the atoms. The mean bond length averages each kind of bond's median. The formation energy is from the elements' crystals and molecules, whose runs had their own cutoff and k-meshes, with no correction. The electrons' responses are plain r²SCAN's. The spectrum is of independent electrons on a finer mesh, with the empty bands raised by HSE06's shift. Tauc's line is fitted where α is 100,000 to 400,000 per cm. The index is at 1550 nm, from that spectrum alone. The index leaves out the defects' absorption, below the Tauc gap or under 0.25 eV in r²SCAN. A nearly gapless cell's index can be a fifth from the others'.", "check_against_measurements": {"summary": "Against measurements on chalcogenide films and glasses, this method's mean error, and its root-mean-square error in a change, were: density 3% low and 4% (32 cases, and 1 with no value); Young's modulus 14% low and 20% (32 cases); index 7% high and 11% (18 cases); dielectric constant κ 4% high and 24% (8 cases, and 2 with no value); Tauc gap 22% low and 29% (27 cases). Over amorphous materials of all sorts, they were 1% high and 2% for 50 bond lengths, and 1% high and 13% for 53 coordination numbers. Between like materials the Tauc gap did no better than predicting no change. There were too few cases to judge dielectric constant κ. No formation energy or thermal conductivity was compared.", "properties": {"density": {"bar": "met", "least_change_taken_as_resolved": "10%"}, "Young's modulus": {"bar": "missed, with an error in a change of 20%, against a bar of 13% and 44% for predicting no change", "least_change_taken_as_resolved": "22%"}, "refractive index": {"bar": "missed, with an error in a change of 11%, against a bar of 3.5% and 22% for predicting no change", "least_change_taken_as_resolved": "13%"}, "mean bond length": {"bar": "missed, with an error in a change of 2.7% among films, against a bar of 2% and 22% for predicting no change", "least_change_taken_as_resolved": "4%"}, "mean coordination number": {"bar": "missed, with an error in a change of 13% (15% among films), against a bar of 10% and 69% for predicting no change", "least_change_taken_as_resolved": "17%"}}, "failed": {"Tauc gap, between like materials": "an error in a change of 29%, against a bar of 9% and 24% for predicting no change"}}, "atoms_in_the_cell": {"Ge": 9, "Se": 91}, "density_g_per_cm3": 4.223, "youngs_modulus_gpa": 13.076, "mean_coordination": 2.18, "mean_bond_length_angstrom": 2.365, "formation_energy_ev_per_atom": 0.013, "bulk_modulus_gpa": 10.853, "shear_modulus_gpa": 5.033, "failures": [], "structure_from_the_learned_potential": {"cubic_cell_side_angstrom": 14.592, "positions_angstrom": {"Ge": [[2.933, 3.052, 10.148], [8.6, 14.033, 2.444], [0.168, 4.772, 9.699], [14.498, 13.974, 5.481], [12.378, 0.075, 8.377], [5.469, 8.732, 3.687], [4.315, 1.403, 13.018], [7.108, 11.925, 4.148], [12.819, 11.424, 3.541]], "Se": [[9.45, 9.816, 10.161], [6.781, 2.616, 6.363], [5.623, 0.988, 7.59], [0.788, 9.624, 9.743], [11.957, 2.656, 1.023], [11.303, 9.788, 4.325], [7.128, 4.172, 8.134], [6.608, 12.82, 2.001], [10.526, 13.127, 8.612], [6.434, 0.796, 13.942], [7.478, 6.687, 10.842], [3.626, 14.118, 10.033], [2.794, 9.733, 6.838], [2.02, 7.098, 12.713], [4.942, 3.713, 3.968], [4.812, 8.432, 7.271], [1.585, 12.581, 4.566], [0.301, 10.619, 4.37], [9.977, 13.468, 10.826], [12.532, 5.309, 10.282], [10.014, 2.381, 13.102], [4.263, 1.456, 3.867], [8.878, 3.564, 11.521], [13.763, 5.747, 2.541], [14.038, 2.173, 1.949], [11.786, 1.508, 6.567], [12.666, 6.863, 6.393], [4.016, 9.667, 12.354], [1.85, 6.497, 9.345], [0.434, 10.406, 11.868], [3.492, 4.832, 2.5], [7.987, 1.729, 2.543], [0.529, 5.42, 0.72], [0.376, 7.131, 5.719], [11.829, 7.848, 13.105], [3.978, 10.609, 3.468], [7.625, 9.584, 4.249], [6.171, 10.48, 12.133], [10.907, 10.612, 6.489], [13.36, 13.421, 12.995], [2.1, 14.136, 0.76], [13.468, 6.908, 11.882], [12.194, 3.372, 13.342], [6.804, 13.858, 12.17], [12.849, 10.224, 7.734], [0.702, 1.585, 5.096], [14.497, 14.469, 1.779], [8.141, 5.818, 4.451], [10.085, 8.11, 1.334], [6.748, 13.532, 7.452], [6.263, 11.576, 10.046], [10.468, 11.525, 0.72], [2.966, 14.131, 12.31], [14.298, 13.39, 7.782], [8.098, 0.316, 10.548], [5.479, 7.528, 1.632], [9.145, 13.095, 4.558], [2.491, 11.034, 8.67], [9.45, 7.506, 9.808], [1.656, 11.776, 0.627], [9.106, 6.681, 6.389], [14.366, 0.221, 11.409], [2.837, 2.568, 14.451], [9.847, 2.596, 3.782], [4.323, 7.295, 12.577], [6.628, 9.356, 0.622], [1.393, 7.625, 0.308], [3.212, 4.766, 8.483], [12.873, 11.447, 11.849], [4.998, 2.838, 11.252], [2.168, 1.062, 9.042], [0.48, 5.199, 4.483], [12.685, 1.426, 10.305], [2.952, 1.208, 5.793], [5.46, 12.417, 5.796], [11.2, 6.339, 0.34], [12.732, 11.168, 1.17], [1.122, 3.654, 11.548], [8.446, 8.467, 14.16], [10.228, 13.869, 0.717], [12.437, 3.662, 7.254], [0.193, 3.624, 7.608], [12.445, 13.67, 4.287], [7.712, 10.311, 8.657], [4.27, 4.411, 0.336], [12.598, 7.975, 8.411], [9.338, 4.759, 7.766], [3.663, 10.75, 1.025], [8.181, 5.542, 12.726], [4.652, 7.172, 5.337], [9.829, 4.817, 3.117]]}}, "structure_relaxed_by_dft": {"cubic_cell_side_angstrom": 14.554, "positions_angstrom": {"Ge": [[2.964, 3.143, 10.169], [8.294, 13.988, 2.27], [0.192, 4.819, 9.709], [14.366, 13.895, 5.602], [12.4, 0.169, 8.454], [5.365, 8.653, 3.622], [4.398, 1.303, 12.9], [6.915, 11.92, 4.136], [12.696, 11.419, 3.57]], "Se": [[9.428, 9.79, 10.227], [6.468, 2.87, 6.38], [5.604, 1.087, 7.649], [0.746, 9.776, 9.665], [12.207, 2.487, 1.183], [11.255, 9.643, 4.216], [7.027, 4.389, 8.09], [6.241, 12.801, 2.023], [10.684, 13.052, 8.698], [6.471, 0.624, 13.854], [7.382, 6.653, 10.851], [3.61, 14.167, 9.85], [2.817, 9.722, 6.768], [2.056, 7.124, 12.778], [4.695, 3.813, 3.862], [4.782, 8.337, 7.196], [1.509, 12.562, 4.602], [0.215, 10.603, 4.401], [10.078, 13.437, 10.885], [12.51, 5.348, 10.289], [9.631, 2.348, 13.449], [4.103, 1.528, 3.771], [8.621, 3.426, 11.718], [13.637, 5.932, 2.592], [14.551, 2.288, 1.23], [11.771, 1.558, 6.628], [13.007, 6.806, 6.332], [4.064, 9.377, 12.01], [1.817, 6.592, 9.36], [0.583, 10.425, 11.889], [3.409, 4.91, 2.233], [7.783, 1.756, 2.449], [0.218, 5.558, 0.644], [0.803, 6.96, 5.702], [11.763, 7.787, 13.155], [3.772, 10.43, 3.38], [7.455, 9.582, 4.235], [6.116, 10.465, 11.93], [10.681, 10.37, 6.38], [13.382, 13.523, 13.071], [2.325, 13.783, 0.683], [13.441, 6.897, 11.943], [11.88, 3.263, 13.521], [6.777, 13.72, 11.978], [12.619, 10.201, 7.677], [0.464, 1.576, 5.12], [0.851, 0.287, 2.178], [8.679, 5.761, 4.416], [9.967, 8.201, 1.265], [6.878, 13.685, 7.396], [6.202, 11.504, 9.834], [10.377, 11.454, 0.659], [3.024, 14.034, 12.141], [14.335, 13.417, 7.925], [8.185, 0.274, 10.498], [5.432, 7.571, 1.487], [8.986, 13.08, 4.362], [2.502, 11.079, 8.567], [9.383, 7.476, 9.857], [1.474, 11.535, 0.611], [9.555, 6.45, 6.458], [14.341, 0.373, 11.481], [3.003, 2.471, 14.4], [9.536, 2.235, 3.988], [4.38, 7.043, 12.608], [6.551, 9.454, 0.533], [1.451, 7.639, 0.442], [3.238, 4.889, 8.534], [13.006, 11.473, 11.992], [5.068, 2.791, 11.175], [2.105, 1.2, 9.02], [0.541, 5.128, 4.329], [12.632, 1.543, 10.362], [2.779, 1.27, 5.679], [5.49, 12.373, 6.014], [10.985, 6.306, 0.399], [12.664, 11.376, 1.177], [1.182, 3.725, 11.596], [8.401, 8.628, 14.02], [9.855, 13.751, 0.482], [12.527, 3.793, 7.097], [0.266, 3.649, 7.616], [12.272, 13.562, 4.521], [7.914, 10.407, 8.548], [4.425, 4.367, 0.182], [12.624, 7.925, 8.333], [9.341, 4.585, 7.917], [3.374, 10.312, 0.949], [8.05, 5.552, 12.771], [4.547, 7.073, 5.267], [10.283, 4.348, 3.359]]}}, "run_times": ["melt and quench on a learned NEP in LAMMPS, and an anneal on PET-MAD-S 1.6, 6 runs (100 atoms): 666 to 1,115 s each on 4 vCPUs (AMD EPYC, Intel Xeon).", "r²SCAN+rVV10 relaxation in VASP, 6 runs (100 atoms): 445 to 2,414 s each on 16 vCPUs (AMD EPYC, Intel Xeon).", "r²SCAN response to a field in VASP, 4 runs (100 atoms): 1,702 to 2,681 s each on 16 vCPUs (AMD EPYC).", "r²SCAN+rVV10 force constants in VASP, 4 runs (100 atoms): 640 to 762 s each on 16 vCPUs (AMD EPYC).", "r²SCAN+rVV10 elastic constants in VASP, 6 runs (100 atoms): 653 to 1,167 s each on 16 vCPUs (AMD EPYC, Intel Xeon).", "HSE06 levels in VASP, 4 runs (100 atoms): 159 to 277 s each on 16 vCPUs (AMD EPYC).", "r²SCAN optical spectrum in VASP, 4 runs (100 atoms): 412 to 690 s each on 16 vCPUs (AMD EPYC, Intel Xeon)."]}